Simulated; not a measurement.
{"formula": "BaAgSe2", "space_group": "P4/mmm", "property": "optical response and colour of a metal", "method": {"name": "r²SCAN+rVV10", "program": "dft", "known_error": "In our tests on 21 metals, its reflectance near 633 nm missed the measured one by 4 percentage points in the median, but by 19 to 28 in copper, TiN and AuAl₂, and in an earlier test by 38 in VN."}, "notes": ["The spectrum is that of independent particles, without local fields or spin–orbit coupling. The free electrons' damping isn't calculated, but taken as 0.1 eV. The transitions between bands are smeared by 0.1 eV, and their lifetimes, which would smooth peaks and dips, are left out.", "r²SCAN+rVV10 puts the filled d bands of Ag too high, so any transitions from them begin too low, in a true metal by some tenths of an eV.", "The lowest plasmon is taken as the first energy at which ε₁ rises through zero with an ε₂ under 2, or under 5 if that zero is sharp. The strongest peak of energy loss can lie far higher."], "values": {"unscreened_plasma_energy_of_free_electrons_eV": 3.98, "least_unscreened_plasma_energy_over_polarisations_eV": 0.44, "polarisation_of_plasmon_and_onset": "across c", "lowest_plasmon_eV": 2.39, "interband_onset_eV": 0.43, "width_of_clear_window_above_plasmon_eV": 0.0, "reflectance_percent": {"450 nm": 11, "550 nm": 38, "633 nm": 49, "650 nm": 47}, "permittivity_at_633_nm": {"ε1": -1.6, "ε2": 2.5}, "dip_in_reflectance": {"wavelength_nm": 470, "reflectance_percent": 11}, "interband_ε2": {"0.5 eV": 1.3, "0.75 eV": 2.9, "1 eV": 4.9, "1.25 eV": 5.1, "1.5 eV": 5.3, "2 eV": 1.9, "3 eV": 1.5, "5 eV": 4.4}, "plasmonic_quality_−ε1/ε2_at_633_nm": 0.64, "colour_CIELAB": {"L*": 66, "a*": 13, "b*": 44, "C*": 46}, "sunlight_absorbed_by_an_opaque_piece_percent": 59, "daylight_through_a_10_nm_film_percent": 76, "width_of_hyperbolic_range_eV": 0.88, "absorption_of_a_small_sphere_in_water_um2_per_um3": {"400 to 700 nm": 24, "700 to 1350 nm": 9.9}, "mean_interband_ε2_from_800_to_2500_nm": 4.2}, "structure": {"cell": {"a": 5.186, "c": 4.306}, "sites": [["Ag", "1a", 0, 0, 0], ["Ba", "1d", 0.5, 0.5, 0.5], ["Se", "2f", 0, 0.5, 0]], "relaxed_in": "r²SCAN+rVV10", "starting_structure": "a calculated one from the Alexandria database"}, "ground_state": {"method": "r²SCAN+rVV10", "program": "dft", "energy_above_hull_meV_per_atom": 74, "magnetic_order": "none"}, "notes_on_the_results": {"notes": ["A reflectance is a flat surface's at normal incidence, and the colour is that of its mirror reflection in daylight. They and ε are means over polarisations. The film is free-standing, and the sunlight is AM1.5G. The sphere is far smaller than the wavelength, and a value for a range is a mean over photon energy. The dip is the lowest clear local minimum from 390 to 750 nm, and its place is only rough.", "The crystal is so anisotropic that the film is calculated from the whole tensor of ε, and not from its mean. The film's value is the daylight that passes through flat grains which are much wider than the wavelength, averaged over all their orientations, for unpolarised light that falls face on. A single crystal 10 nm thick would pass 67 to 86%, depending on its orientation. A film whose grains are far smaller than its thickness would pass 75%, by Bruggeman's effective medium. We haven't tested either model of the grains against a measured film, and grains of a size between them can give a value outside both.", "The free electrons' plasma energy is 3.98 eV (4.9 across c and 0.4 along c). The plasmon is given for light polarised across c, where the crystal conducts best. With the transitions between bands, the lowest plasmon lies at 2.39 eV, where that polarisation's ε₁ rises through zero and ε₂, with the free electrons' part, is 1.3. By axis, the lowest plasmons are: 2.39 eV across c and none under 8 eV (a zero at 0.16 eV is too damped) along c.", "Up to 8 eV, the mean ε₂ of the transitions between bands has local peaks of 5.3 at 1.4 eV and 8.4 at 5.6 eV. For light polarised across c, the ε₂ of the transitions between bands first reaches 1 at 0.43 eV. It is over 1 at the plasmon, so no clear window, in which it would stay under 1, opens there.", "At 633 nm, by axis, ε is −5.2 + 3.8i across c and 5.5 + 0.08i along c. Depending on the polarisation, it reflects 65% across c and 16% along c, a contrast of 49 points.", "Between 0.5 and 5 eV, a small sphere of it in water absorbs with its most prominent peak at 2.12 eV, where its cross-section for each volume is 84 μm² per μm³ and ε is −3.1 + 1.7i for the polarisation that absorbs most. The sphere's plasmon needs ε₁ near −3.5 and a small ε₂.", "From 0.3 eV, the lowest energy that is looked at, to 1.18 eV the crystal is hyperbolic: ε₁ is negative for one polarisation and positive for another, and in both larger in size than ε₂. The loss matters least at 0.53 eV, where ε is −69 + 17i across c and 4.9 + 0.55i along c. Its upper end is set by the negative ε₁, and just beyond it ε is −8.8 + 8.9i across c. The next widest such range is from 1.86 to 2.26 eV.", "The remaining notes are on the crystal's structure and ground state.", "The crystal's relaxation began in space group P4mm with 4 atoms in the primitive cell, and ended within 0.03 Å of the higher symmetry of space group P4/mmm."]}, "run_times": {"this_property": ["r²SCAN+rVV10 single point with independent-particle optics (4 atoms, 490 k-points, 245-point k-mesh for the optics, 69 bands, k·p interpolation between the k-points): 56 s on 4 vCPUs (Intel Xeon)."]}}